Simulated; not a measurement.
{"formula": "K3SrCe2O6", "space_group": "C2/m", "property": "band gap", "method": {"name": "HSE06, without phonons or spin–orbit coupling", "program": "dft", "known_error": "We have no test on such magnets, and in our tests on 44 magnetic insulators of 3d metals HSE06 missed the measured gap by 0.7 eV on average."}, "notes": ["HSE06's band edges were sought on its k-mesh, at points where the ground state's bands lie at or near their edges, and where its own levels pointed to a narrower gap. So a place that symmetry doesn't fix is usually taken from those bands, and is only rough.", "Coordinates of k are in the reciprocal axes of the conventional cell.", "The remaining notes are on the crystal's structure and ground state.", "r²SCAN+U can choose the wrong magnetic order, or give one to a crystal that really has none."], "caution": "Some of these results are doubtful; see the notes after them.", "values": {"band_gap_eV": 0.55, "gap_type": "direct", "valence_top_at": "near k = (0.66, 0, −0.1)", "conduction_bottom_at": "near k = (0.66, 0, −0.1)", "least_direct_gap_eV": 0.55, "sizes_of_the_largest_moments_within_atomic_spheres_μB": {"Ce": 0.87}}, "structure": {"cell": {"a": 6.283, "b": 10.877, "c": 6.554, "beta": 108.71}, "sites": [["K", "2a", 0, 0, 0], ["K", "4g", 0, 0.3362, 0], ["Sr", "2d", 0, 0.5, 0.5], ["Ce", "4h", 0, 0.1668, 0.5], ["O", "4i", 0.2078, 0, 0.6925], ["O", "8j", 0.2427, 0.3216, 0.6922]], "relaxed_in": "r²SCAN+U (U = 1 eV on Ce)", "starting_structure": "a calculated one from the Alexandria database"}, "ground_state": {"method": "r²SCAN+U", "program": "dft", "energy_above_hull_meV_per_atom": 0, "band_gap_eV": 0.0, "magnetic_order": "ferromagnetic", "kind_of_order_is_decided_in_this_method": false}, "notes_on_the_results": {"notes": ["Both edges belong to the majority spin.", "The valence bands are as high at a point near k = (0.33, 1, −0.11), to within 0.01 eV.", "The conduction bands are as low at a point near k = (0.67, 0, −0.44), to within 0.01 eV.", "HSE06's state is the lower of two that were found with the d or f orbitals filled differently, by 3 meV per atom.", "The structure was relaxed as a metal's, since r²SCAN+U leaves it no gap.", "The remaining notes are on the crystal's structure and ground state.", "The magnetic order is undecided, since the lowest states are too close to rank with confidence.", "The ground state's Fermi level lies less than 0.1 eV above a gap of about 2.5 eV, with 1 electron between them for every 12 atoms, and less than 0.1 eV below a gap of about 1.0 eV, with 1 hole between them for every 12 atoms.", "The crystal comes out as a metal with its U, which suits insulators: a U favours moments, and an order of charges or orbitals that would open a gap can be missed."]}, "run_times": {"this_property": ["HSE06 single point with band energies, 3 runs (12 atoms, 84 k-points, spin-polarised): from 5.9 min (bands at 8 k-points) to 16 min (bands at 14 k-points) on 16 vCPUs, summing to 30 min.", "PBEsol+U single point, 2 runs (12 atoms, 18 k-points, spin-polarised): 19 to 26 s each on 4 vCPUs (Intel Xeon).", "PBEsol+U search for the lowest filling of the orbitals (12 atoms, 18 k-points, spin-polarised, light settings): 1.9 min on 4 vCPUs (Intel Xeon).", "Together these used 8.3 vCPU-hours."]}}